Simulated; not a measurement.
{"title": "H* + H* → H₂(g), at the two atoms of one dimer (Si–H and Si–H) on Si₀.₂₅Ge₀.₇₅(001)-2×1", "sort": "recombinative desorption", "process": "epitaxy on Si₀.₂₅Ge₀.₇₅ from the vapour, or its doping, pretreatment or contamination", "equation": "H* + H* → H₂(g)", "surface": "Si₀.₂₅Ge₀.₇₅(001)-2×1: rows of dimers, eight to a cell. It is clean but for the reacting site. The site is the two atoms of one dimer (Si and Si), which each bear H. In the equation, * marks a group on the surface.", "series": [{"series": "recombinative desorption, as the crystal changes (reaction: H* + H* → H₂(g); face: (001)-2×1; cover of the other sites: none; site: the two atoms of one dimer)", "what_changes": "the crystal", "here": "Si₀.₂₅Ge₀.₇₅, at the two atoms of one dimer (Si–H and Si–H)"}, {"series": "recombinative desorption, as the reaction changes (crystal: Si₀.₂₅Ge₀.₇₅; face: (001)-2×1; cover of the other sites: none; site: the two atoms of one dimer)", "what_changes": "the reaction", "here": "H* + H* → H₂(g), at the two atoms of one dimer (Si–H and Si–H)"}, {"series": "recombinative desorption, as the cover of the other sites changes (reaction: H* + H* → H₂(g); crystal: Si₀.₂₅Ge₀.₇₅; face: (001)-2×1; at the two atoms of one dimer (Si–H and Si–H))", "what_changes": "the cover of the other sites", "here": "none"}, {"series": "recombinative desorption, as the site changes (reaction: H* + H* → H₂(g); crystal: Si₀.₂₅Ge₀.₇₅; face: (001)-2×1; cover of the other sites: none)", "what_changes": "the site", "here": "at the two atoms of one dimer (Si–H and Si–H)"}, {"series": "recombinative desorption, as the strain changes (reaction: H* + H* → H₂(g); crystal: Si₀.₂₅Ge₀.₇₅; face: (001)-2×1; cover of the other sites: none; at the two atoms of one dimer (Si–H and Si–H))", "what_changes": "the strain", "here": "none"}], "method": {"slab": "The slab has 7 atomic layers, and was built at the weighted mean of the r²SCAN+rVV10 lattice constants of Si and Ge. Its atoms are in one fixed random arrangement, apart from the site's, and other arrangements would give other values. Its lowest two layers are held, as is the underside's ending of H. The top's reconstruction and cover were chosen, and weren't tested against others. For this record DFT relaxed all but the 64 held atoms of the slab's 146 (Ge₈₃Si₂₉H₃₄), in a periodic cell of 15.84 by 15.84 Å at 90° (2.51 nm²) that is 25 Å high.", "dft": "Plane-wave PAW DFT in our DFT code, with a cutoff of 510 eV (around which the plane waves fade out), the single k-point (0.25, 0.25), Gaussian smearing of 0.02 eV and a dipole correction. Each gas is one molecule in a box, at the same cutoff. Structures were converged on r²SCAN+rVV10's own forces, to 0.03 eV/Å unless a doubt says otherwise, by our optimiser, in which a learned potential only chooses the next point. Each energy is then a single point with a search for lower electronic states, magnetic ones included. The values in HSE06-D3(BJ), rev-vdW-DF2 and RPBE are such single points on r²SCAN+rVV10's structures, and not those methods' own minima or saddles. RPBE has no dispersion term, so can put a state that dispersion binds, as it does a large adsorbed molecule, far too high.", "search": "Paths were searched with the potential PET-MAD (PET-MAD-S 1.6, learned from r²SCAN without spin), with D3(BJ) added. From 3 choices of reacting atoms it relaxed 95 poses with the bonds half made, tried to climb from 3 of them to saddles, and drove the bonds from 10 other starts, and found 13 paths, repeats included. 3 of the lowest paths were then tried in DFT. The record gives one that runs downhill from the gas if there is one, and otherwise the lowest, preferring those without side reactions. Each saddle has a negative curvature in DFT, and was followed down on both sides. A lower path, or another reaction altogether, may exist.", "zero_point_terms": "They are harmonic, from the vibrations of 8 atoms at and around the reacting bonds, with all the others held. Each is for r²SCAN+rVV10's own states, and needn't suit a method whose value is between others."}, "known_errors": ["This sort of step missed our check against measurements. Against 6 measured barriers to the desorption of H₂ from Si, Ge and diamond, and of HCl and HBr from Ge, with zero-point terms added and the lowest of our mechanisms for each, r²SCAN+rVV10 was off by 0.33 eV on average (15% of their mean size), and too high in 4. On the same structures the error was 0.34 eV (15%) in HSE06-D3(BJ), 0.43 eV (19%) in rev-vdW-DF2, 0.49 eV (21%) in RPBE. Of 8 differences over 0.3 eV between those cases, r²SCAN+rVV10 had the right sign in 8, and was off by 0.63 eV (39%) on average. Most of the references rest on desorption peaks with an assumed prefactor, and are uncertain by about 15%. The largest misses, on diamond, are each for one mechanism. ", "In 94 random steps of this kind, a second search with two to four times the tries found a path more than 0.1 eV lower, or one with no barrier, in 6, where barriers averaged 1.0 eV. Six slower ones hadn't ended, and neither search can find a mechanism that wasn't among its routes.", "On our structures, mostly of non-metals, VASP's single points repeated 133 of r²SCAN+rVV10's barriers to 0.008 eV on average (1% of their mean size), and 159 reaction energies to 0.012 eV (1%). A finer k-mesh moved such values by under 0.01 eV on average (under 1%), and by 0.17 eV at most.", "Energies are electronic ones, extrapolated to no smearing, with no zero-point, thermal or entropy terms and no spin–orbit coupling. They hold for this slab and coverage, and the slab's size wasn't varied for this case."], "reacting_bonds": {"site_and_mechanism": "the two groups join and leave", "bonds_to_form": ["H145–H146"], "bonds_to_break": ["Si11–H145", "Si12–H146"], "pairs_that_the_search_drew_together": ["Si11–H146"]}, "outcome": "One saddle was found on the path.", "values": [{"quantity": "barrier", "definition": "The energy of the saddle less that of the surface before the step.", "eV": {"r²SCAN+rVV10": 2.46, "HSE06-D3(BJ)": 2.42, "rev-vdW-DF2": 2.26, "RPBE": 2.27}, "agreement": "The slab's 3 methods with dispersion span 0.20 eV, or 8% of r²SCAN+rVV10's value.", "zero_point_term_to_add_eV": {"r²SCAN+rVV10": -0.11}}, {"quantity": "reverse barrier", "definition": "The energy of the saddle less that of the path's end.", "eV": {"r²SCAN+rVV10": 0.48, "HSE06-D3(BJ)": 0.53, "rev-vdW-DF2": 0.63, "RPBE": 0.7}, "agreement": "The slab's 3 methods with dispersion span 0.15 eV, or 31% of r²SCAN+rVV10's value.", "zero_point_term_to_add_eV": {"r²SCAN+rVV10": 0.01}}, {"quantity": "reaction energy", "definition": "The energy of the products apart less that of the surface before the step. It's negative where the step releases energy. The surface after is the lowest of 3 relaxed forms.", "eV": {"r²SCAN+rVV10": 2.03, "HSE06-D3(BJ)": 1.97, "rev-vdW-DF2": 1.69, "RPBE": 1.56}, "agreement": "The slab's 3 methods with dispersion agree on the sign, and span 0.34 eV, or 17% of r²SCAN+rVV10's value. RPBE, without dispersion, has the same sign as r²SCAN+rVV10.", "zero_point_term_to_add_eV": {"r²SCAN+rVV10": -0.16}}, {"quantity": "reaction energy before anything leaves", "definition": "The energy of the path's end less that of the surface before the step.", "eV": {"r²SCAN+rVV10": 1.99, "HSE06-D3(BJ)": 1.89, "rev-vdW-DF2": 1.63, "RPBE": 1.57}, "agreement": "The slab's 3 methods with dispersion agree on the sign, and span 0.36 eV, or 18% of r²SCAN+rVV10's value. RPBE, without dispersion, has the same sign as r²SCAN+rVV10.", "zero_point_term_to_add_eV": {"r²SCAN+rVV10": -0.12}}, {"quantity": "desorption energy of what leaves", "definition": "The energy of the products apart less that of the path's end. It includes the surface's relaxation afterwards, and no barrier to it was searched for.", "eV": {"r²SCAN+rVV10": 0.05, "HSE06-D3(BJ)": 0.08, "rev-vdW-DF2": 0.06, "RPBE": -0.01}, "agreement": "The slab's 3 methods with dispersion agree on the sign, and span 0.03 eV.", "zero_point_term_to_add_eV": {"r²SCAN+rVV10": -0.04}}], "rate_constants": {"about": "log₁₀ of rates in s⁻¹ over one saddle at one site, by harmonic transition-state theory. Each takes its method's energies, and r²SCAN+rVV10's quantum vibrations of the atoms that the zero-point terms cover, with those under 50 cm⁻¹ raised to that. The spread is that of the methods with dispersion. It isn't the whole error, since tunnelling, other paths, anharmonic motion and the other atoms' entropy are left out. None is given where a barrier is too low for the theory, or from a molecule that the method binds by under 3kT. They haven't been checked against measurements, and aren't rates of growth or etching.", "tables": [{"of": "From the surface before the step over the saddle.", "rates": [{"celsius": 300, "log10_per_second": {"r²SCAN+rVV10": -7.5, "HSE06-D3(BJ)": -7.1, "rev-vdW-DF2": -5.7, "RPBE": -5.8}, "spread_in_decades": 1.8}, {"celsius": 400, "log10_per_second": {"r²SCAN+rVV10": -4.3, "HSE06-D3(BJ)": -4.0, "rev-vdW-DF2": -2.8, "RPBE": -2.9}, "spread_in_decades": 1.5}, {"celsius": 500, "log10_per_second": {"r²SCAN+rVV10": -2.0, "HSE06-D3(BJ)": -1.8, "rev-vdW-DF2": -0.7, "RPBE": -0.8}, "spread_in_decades": 1.3}]}]}, "notes": ["HSE06-D3(BJ)'s values are less sure, since the program warned of the surface before the step, the saddle, the path's end and the surface after the step (dispersion reference change)."], "states": {"about": "All of these are r²SCAN+rVV10's, unless a key names another method. An atom's number is its place in the cell, and a bonded neighbour is any atom within about 1.3 times the sum of the covalent radii, which at a saddle can be a mere contact. Energies count from the surface before the step, with any arriving gas far away. An imaginary wavenumber is from DFT's curvature along a direction that the optimiser's model gave, so its size is a lower limit. Stiff vibrations are the harmonic ones above 1300 cm⁻¹, of the atoms around the reacting bonds alone. Bader's charges are left out where their basins were doubtful, and on a slab with covalent bonds between like atoms, where their signs can mislead. Löwdin's are on another scale, and are too positive by the electrons that their orbitals miss, as their mean shows. A slab's gap and edges are those of the whole thin slab at its k-points, surface states and underside included, so they aren't the material's own. Those points omit Γ, so they can overstate even the slab's gap, and serve only to compare states. Where a molecule has no bound empty level, its LUMO is a state of its box. The dipole is the whole cell's, and is positive where its positive end is on top.", "in_order": [{"state": "the surface before the step", "is": "a minimum", "energy_eV": 0.0, "lengths_Å": {"H145–H146": 3.44, "Si11–H145": 1.49, "Si12–H146": 1.49, "Si11–H146": 3.28}, "stiff_vibrations_per_cm": [2156, 2169], "bonded_neighbours_Å": {"Si11": "H145 1.49, Si12 2.40, Ge23 2.42, Ge27 2.42", "Si12": "H146 1.49, Si11 2.40, Ge28 2.40, Ge24 2.40", "H145": "Si11 1.49", "H146": "Si12 1.49"}, "loewdin_charges_e": {"Si11": 0.19, "Si12": 0.22, "H145": -0.04, "H146": -0.04, "mean of all atoms": 0.03}, "gap_eV": {"r²SCAN+rVV10": 0.72, "HSE06-D3(BJ)": 1.07}, "band_edges_from_the_vacuum_eV": {"r²SCAN+rVV10": {"highest_filled": -5.18, "lowest_empty": -4.46}, "HSE06-D3(BJ)": {"highest_filled": -5.3, "lowest_empty": -4.22}}, "dipole_e_Å": -0.14}, {"state": "the path's start", "is": "a minimum", "energy_eV": 0.0, "lengths_Å": {"H145–H146": 3.43, "Si11–H145": 1.49, "Si12–H146": 1.49, "Si11–H146": 3.28}}, {"state": "the saddle", "is": "a saddle", "energy_eV": 2.46, "lengths_Å": {"H145–H146": 0.99, "Si11–H145": 1.66, "Si12–H146": 2.02, "Si11–H146": 1.74}, "angles_deg": {"Si11–H145–H146": 78, "Si12–H146–H145": 150}, "imaginary_wavenumber_per_cm": 886, "stiff_vibrations_per_cm": [1394, 1808], "bonded_neighbours_Å": {"Si11": "H145 1.66, H146 1.74, Ge23 2.41, Ge27 2.42, Si12 2.45", "Si12": "Ge28 2.44, Ge24 2.44, Si11 2.45", "H145": "H146 0.99, Si11 1.66", "H146": "H145 0.99, Si11 1.74"}, "loewdin_charges_e": {"Si11": 0.26, "Si12": -0.13, "H145": 0.05, "H146": 0.15, "mean of all atoms": 0.03}, "gap_eV": {"r²SCAN+rVV10": 0.74, "HSE06-D3(BJ)": 1.1}, "dipole_e_Å": -0.13}, {"state": "the path's end", "is": "a minimum", "energy_eV": 1.99, "lengths_Å": {"H145–H146": 0.74, "Si11–H145": 3.45, "Si12–H146": 4.48, "Si11–H146": 3.33}, "stiff_vibrations_per_cm": [4387], "bonded_neighbours_Å": {"Si11": "Si12 2.33, Ge23 2.38, Ge27 2.40", "Si12": "Si11 2.33, Ge24 2.43, Ge28 2.43", "H145": "H146 0.74", "H146": "H145 0.74"}, "loewdin_charges_e": {"Si11": 0.25, "Si12": -0.08, "H145": 0.03, "H146": 0.04, "mean of all atoms": 0.03}, "gap_eV": {"r²SCAN+rVV10": 0.64, "HSE06-D3(BJ)": 1.0}, "dipole_e_Å": -0.19}, {"state": "the surface after the step", "is": "a minimum", "bonded_neighbours_Å": {"Si11": "Si12 2.33, Ge23 2.38, Ge27 2.40", "Si12": "Si11 2.33, Ge24 2.43, Ge28 2.43"}, "loewdin_charges_e": {"Si11": 0.25, "Si12": -0.07, "mean of all atoms": 0.03}, "gap_eV": {"r²SCAN+rVV10": 0.64, "HSE06-D3(BJ)": 1.0}, "band_edges_from_the_vacuum_eV": {"r²SCAN+rVV10": {"highest_filled": -5.17, "lowest_empty": -4.53}, "HSE06-D3(BJ)": {"highest_filled": -5.28, "lowest_empty": -4.29}}, "dipole_e_Å": -0.2}, {"state": "the leaving gas", "is": "a molecule of H₂", "lengths_Å": {"H145–H146": 0.74}, "stiff_vibrations_per_cm": [4428], "bonded_neighbours_Å": {"H145": "H146 0.74", "H146": "H145 0.74"}, "loewdin_charges_e": {"H145": 0.04, "H146": 0.04, "mean of all atoms": 0.04}, "homo_lumo_gap_eV": {"r²SCAN+rVV10": 10.91, "HSE06-D3(BJ)": 11.49}}]}, "structures": {"about": "Positions in Å of the reacting groups and the atoms that hold them, with the vacuum along +z. The slab is periodic in its plane, so two bonded atoms may be printed a cell apart. The minima and saddles are r²SCAN+rVV10's.", "the path's start": "Si11 8.66 7.96 15.24; Si12 11.06 7.95 15.25; Ge23 8.06 5.90 14.13; Ge24 11.81 6.00 14.06; Ge27 8.08 9.98 14.03; Ge28 11.76 9.86 13.98; H145 8.19 8.01 16.66; H146 11.62 7.99 16.63", "the saddle": "Si11 8.81 7.96 14.92; Si12 11.20 7.96 15.51; Ge23 8.05 5.82 14.11; Ge24 11.80 6.07 14.10; Ge27 8.08 10.07 14.00; Ge28 11.75 9.81 14.02; H145 8.47 8.01 16.55; H146 9.46 8.00 16.54", "the path's end": "Si11 8.97 7.94 14.78; Si12 11.18 7.96 15.51; Ge23 8.03 5.84 14.16; Ge24 11.83 6.08 14.11; Ge27 8.07 10.04 14.04; Ge28 11.76 9.80 14.03; H145 6.58 8.25 17.24; H146 7.23 8.29 17.60"}, "run_times": ["relaxations with the learned potential PET-MAD and D3(BJ) (146 atoms): 36 s on 8 vCPUs (AMD EPYC).", "r²SCAN+rVV10 relaxation in our DFT code, with the learned potential PET-MAD choosing the steps, 6 runs (144 to 146 atoms): 106 to 179 s each on 16 vCPUs (AMD EPYC, Intel Xeon).", "r²SCAN+rVV10 single point in our DFT code, with a search for lower electronic states, 10 runs (144 to 146 atoms): 358 to 646 s each on 16 vCPUs (AMD EPYC, Intel Xeon).", "search for the step's paths with the learned potential PET-MAD and D3(BJ) (146 atoms): 738 s on 16 vCPUs (Intel Xeon).", "r²SCAN+rVV10 search for saddles and their ends in our DFT code, with the learned potential PET-MAD choosing the steps (146 atoms): 3,389 s on 16 vCPUs (AMD EPYC).", "r²SCAN+rVV10 relaxation of a molecule in our DFT code, with the learned potential PET-MAD choosing the steps (2 atoms): 33 s on 8 vCPUs (Intel Xeon).", "r²SCAN+rVV10 single point of a molecule in our DFT code, with a search for lower electronic states (2 atoms): 30 s on 8 vCPUs (Intel Xeon).", "rev-vdW-DF2 single point of a molecule in our DFT code, with a search for lower electronic states (2 atoms): 19 s on 8 vCPUs (Intel Xeon).", "RPBE single point of a molecule in our DFT code, with a search for lower electronic states (2 atoms): 12 s on 8 vCPUs (Intel Xeon).", "HSE06-D3(BJ) single point of a molecule in our DFT code, with a search for lower electronic states (2 atoms): 13 s on 8 vCPUs (AMD EPYC).", "rev-vdW-DF2 single point in our DFT code, with a search for lower electronic states (146 atoms): 201 s on 16 vCPUs (Intel Xeon).", "RPBE single point in our DFT code, with a search for lower electronic states (146 atoms): 185 s on 16 vCPUs (AMD EPYC).", "HSE06-D3(BJ) single point in our DFT code, with a search for lower electronic states (146 atoms): 35 s on one H200.", "rev-vdW-DF2 single points on 3 structures in our DFT code, with a search for lower electronic states (146 atoms): 475 s on 16 vCPUs (AMD EPYC).", "RPBE single points on 3 structures in our DFT code, with a search for lower electronic states (146 atoms): 524 s on 16 vCPUs (AMD EPYC).", "HSE06-D3(BJ) single points on 3 structures in our DFT code, with a search for lower electronic states (146 atoms): 100 s on one H200.", "r²SCAN+rVV10 force constants by finite differences in our DFT code, 4 runs (144 to 146 atoms): 983 to 1,902 s each on 16 vCPUs (AMD EPYC, Intel Xeon).", "r²SCAN+rVV10 force constants by finite differences in our DFT code (2 atoms): 39 s on 8 vCPUs (Intel Xeon)."]}